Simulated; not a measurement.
{"formula": "Zr2AuN", "space_group": "Cmcm", "property": "Mössbauer parameters", "of": {"nucleus": "197Au"}, "method": {"name": "r²SCAN", "program": "dft", "known_error": "Those of linear gold(I) were 11 to 38% too small, and those of square-planar gold(III) up to 1.9 mm/s off, most of all where the measured one is near zero."}, "notes": ["Spin–orbit coupling is left out, which can move the gradients at and beside Au. In our tests it moved some heavy elements' by next to nothing, and Bi's in Bi₂Se₃ by over half.", "The line was fitted to shifts from −1.47 to +2.45 mm/s, so one outside that range may be further off."], "values": {"sites": {"Au": {"isomer_shift_mm_per_s": null, "quadrupole_splitting_mm_per_s": 2.82, "Vzz_1e21_V_per_m2": 26.5, "asymmetry": 0.03, "Vzz_axis": "along a"}}}, "structure": {"cell": {"a": 3.259, "b": 17.184, "c": 4.579}, "sites": [["Zr", "4c", 0, 0.1061, 0.25], ["Zr", "4c", 0, 0.2876, 0.25], ["Au", "4c", 0, 0.4543, 0.25], ["N", "4c", 0, 0.697, 0.25]], "relaxed_in": "r²SCAN", "starting_structure": "a calculated one from the Alexandria database"}, "ground_state": {"method": "r²SCAN", "program": "dft", "energy_above_hull_meV_per_atom": 0, "magnetic_order": "none"}, "notes_on_the_results": {"notes": ["The parameters are for atoms at rest. Velocities are for the γ ray of 77.3 keV. The splitting has the sign of eQVzz, for the ground level's tabulated quadrupole moment Q of +547 mb (Stone, IAEA, INDC(NDS)-0833, 2021).", "At Au the isomer shift comes out as +4.90 mm/s.", "By Löwdin's projections in the DFT code, Au's d orbitals hold 9.56 electrons, and dxy + dx²−y² − (dxz + dyz)/2 − dz² is −0.07, with z along the axis of Vzz. These counts move charge from anions to cations, so they compare only between sites with like neighbours, and to about 0.03 electron. A positive imbalance makes Vzz more positive, but uneven p orbitals, which aren't counted, often outweigh it.", "The isomer shift is against a source in Pt, from the density at the nucleus by a straight line that is fitted to the measured shifts of 12 sites. It misses those by nearly a fifth of their range, so the shift isn't given as a value."]}, "run_times": {"this_property": ["r²SCAN single point with electric field gradients (8 atoms, 3,000 k-points): 1.9 min on 4 vCPUs (Intel Xeon).", "r²SCAN single point with electric field gradients on a coarser k-mesh as a check (8 atoms, 1,440 k-points): 77 s on 4 vCPUs (Intel Xeon).", "r²SCAN single point (8 atoms, 825 k-points): 22 s on 4 vCPUs (AMD EPYC).", "Together these used 14 vCPU-minutes."]}}